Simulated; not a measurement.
{"series": "A molecule breaks one of a surface atom's bonds (the etchant: COF₂; the proton's relay: none; the surface: α-quartz SiO₂(0001) with 9.7 geminal silanols per nm²; the site: 1; the atom's end groups at first: F₂; the kind of bond: one to the solid; the earlier steps' gas: HF)", "what_changes": "the number of earlier steps on that atom", "about": "These values are gathered from the members' own records, and the series may have further members that aren't given here. A pair of members is compared in the methods that have both. The methods disagree on it if two put it in opposite orders, each by more than any stated margin, and it's otherwise too close to tell if one is within that margin. Signs are counted likewise. A percentage is null where the mean size is within the margin. Agreement between methods doesn't show that they're right.", "quantities": [{"quantity": "the barrier from the lowest earlier minimum on the surface to the saddle, in eV", "methods_and_checks": ["Plane-wave PAW DFT on slabs in VASP 6.6.1, with no zero-point terms. A learned potential proposed the structures, r²SCAN+rVV10 converged them, and any other method is a single point on those. Where 17 saddles from the same search were set against experiments, mostly for small molecules on silicon and metals, r²SCAN+rVV10's energy from the gas was off by 0.38 eV on average (70% of their mean size), and too low in 16. Against seven measured activation energies of eliminations from silanes, halodisilanes and germanes in the gas, r²SCAN+rVV10 with zero-point terms was off by 0.18 eV on average (8%), and missed our mark on the changes between like reactions (0.28 eV off, or about 100% of their mean size). On those molecules ωB97M-V (7%) and CCSD(T) (5%) met our marks. The highest step of one atom's removal didn't predict the measured activation energies of eight whole etches of Si and SiO₂, and missed our mark. Three of those, all by halogens or their atoms, had a stage for which no path to a stable product was found, and the other five were off by 0.8 eV on average (about 80%). These checks, and any counts of repeated searches, are from calculations in our DFT code, another code. The quickest 26 of 28 steps that were searched afresh in both codes had the same sort of outcome, though in one a search found only a part of the path. Their r²SCAN+rVV10 barriers and other energies differed by a mean 0.018 eV (under 2%), and by at most 0.05 eV but for two reaction energies (0.13 and 0.28 eV), whose searches probably found different products. The other 2 weren't compared. RPBE has no dispersion term, so can put a state that dispersion binds, as it does a large adsorbed molecule, far too high. The methods' agreement is therefore also counted without it. A value “on a cluster” is a hybrid's on the slab, corrected to the named method on a cluster that is cut from it, and so isn't independent of that hybrid's."], "members": [{"member": "0, (*O)₂SiF₂, bond to *O (a back bond)", "r²SCAN+rVV10": 2.53, "CCSD(T) on a cluster": 2.92, "HSE06-D3(BJ)": 2.78, "rev-vdW-DF2": 2.63, "RPBE": 3.45, "ωB97M-V on a cluster": 2.75}, {"member": "1, (*O)SiF₃, bond to *O (a back bond)", "note": "Its own record lists a doubt.", "r²SCAN+rVV10": 2.68, "HSE06-D3(BJ)": 3.04, "rev-vdW-DF2": 2.76, "RPBE": 3.82, "ωB97M-V on a cluster": 2.97}], "agreement": {"margin": 0.03, "all methods but CCSD(T) on a cluster and RPBE and ωB97M-V on a cluster": {"on_each_member's_sign": {"agree": 2, "disagree": 0}, "on_each_pair's_order": {"agree": 1, "disagree": 0}}, "all methods": {"on_each_member's_sign": {"agree": 2, "disagree": 0}, "on_each_pair's_order": {"agree": 1, "disagree": 0}}, "HSE06-D3(BJ) against r²SCAN+rVV10": {"on_each_member's_sign": {"agree": 2, "disagree": 0}, "on_each_pair's_order": {"agree": 1, "disagree": 0}, "mean_difference": 0.305, "mean_absolute_difference_as_percent_of_the_mean_size": 11.7, "mean_absolute_difference_in_changes_between_members_as_percent_of_their_mean_size": 73.3}, "rev-vdW-DF2 against r²SCAN+rVV10": {"on_each_member's_sign": {"agree": 2, "disagree": 0}, "on_each_pair's_order": {"agree": 1, "disagree": 0}, "mean_difference": 0.09, "mean_absolute_difference_as_percent_of_the_mean_size": 3.5, "mean_absolute_difference_in_changes_between_members_as_percent_of_their_mean_size": 13.3}, "RPBE against r²SCAN+rVV10": {"on_each_member's_sign": {"agree": 2, "disagree": 0}, "on_each_pair's_order": {"agree": 1, "disagree": 0}, "mean_difference": 1.03, "mean_absolute_difference_as_percent_of_the_mean_size": 39.5, "mean_absolute_difference_in_changes_between_members_as_percent_of_their_mean_size": 146.7}, "ωB97M-V on a cluster against r²SCAN+rVV10": {"on_each_member's_sign": {"agree": 2, "disagree": 0}, "on_each_pair's_order": {"agree": 1, "disagree": 0}, "mean_difference": 0.255, "mean_absolute_difference_as_percent_of_the_mean_size": 9.8, "mean_absolute_difference_in_changes_between_members_as_percent_of_their_mean_size": 46.7}}}, {"quantity": "the largest rise on the whole way from the reactants to the products, any desorption included, in eV", "methods_and_checks": ["Plane-wave PAW DFT on slabs in VASP 6.6.1, with no zero-point terms. A learned potential proposed the structures, r²SCAN+rVV10 converged them, and any other method is a single point on those. Where 17 saddles from the same search were set against experiments, mostly for small molecules on silicon and metals, r²SCAN+rVV10's energy from the gas was off by 0.38 eV on average (70% of their mean size), and too low in 16. Against seven measured activation energies of eliminations from silanes, halodisilanes and germanes in the gas, r²SCAN+rVV10 with zero-point terms was off by 0.18 eV on average (8%), and missed our mark on the changes between like reactions (0.28 eV off, or about 100% of their mean size). On those molecules ωB97M-V (7%) and CCSD(T) (5%) met our marks. The highest step of one atom's removal didn't predict the measured activation energies of eight whole etches of Si and SiO₂, and missed our mark. Three of those, all by halogens or their atoms, had a stage for which no path to a stable product was found, and the other five were off by 0.8 eV on average (about 80%). These checks, and any counts of repeated searches, are from calculations in our DFT code, another code. The quickest 26 of 28 steps that were searched afresh in both codes had the same sort of outcome, though in one a search found only a part of the path. Their r²SCAN+rVV10 barriers and other energies differed by a mean 0.018 eV (under 2%), and by at most 0.05 eV but for two reaction energies (0.13 and 0.28 eV), whose searches probably found different products. The other 2 weren't compared. RPBE has no dispersion term, so can put a state that dispersion binds, as it does a large adsorbed molecule, far too high. The methods' agreement is therefore also counted without it. A value “on a cluster” is a hybrid's on the slab, corrected to the named method on a cluster that is cut from it, and so isn't independent of that hybrid's."], "members": [{"member": "0, (*O)₂SiF₂, bond to *O (a back bond)", "r²SCAN+rVV10": 2.53, "CCSD(T) on a cluster": 2.92, "HSE06-D3(BJ)": 2.78, "rev-vdW-DF2": 2.63, "RPBE": 3.49, "ωB97M-V on a cluster": 2.75}, {"member": "1, (*O)SiF₃, bond to *O (a back bond)", "note": "Its own record lists a doubt.", "r²SCAN+rVV10": 2.68, "HSE06-D3(BJ)": 3.04, "rev-vdW-DF2": 2.76, "RPBE": 4.03, "ωB97M-V on a cluster": 2.97}], "agreement": {"margin": 0.03, "all methods but CCSD(T) on a cluster and RPBE and ωB97M-V on a cluster": {"on_each_member's_sign": {"agree": 2, "disagree": 0}, "on_each_pair's_order": {"agree": 1, "disagree": 0}}, "all methods": {"on_each_member's_sign": {"agree": 2, "disagree": 0}, "on_each_pair's_order": {"agree": 1, "disagree": 0}}, "HSE06-D3(BJ) against r²SCAN+rVV10": {"on_each_member's_sign": {"agree": 2, "disagree": 0}, "on_each_pair's_order": {"agree": 1, "disagree": 0}, "mean_difference": 0.305, "mean_absolute_difference_as_percent_of_the_mean_size": 11.7, "mean_absolute_difference_in_changes_between_members_as_percent_of_their_mean_size": 73.3}, "rev-vdW-DF2 against r²SCAN+rVV10": {"on_each_member's_sign": {"agree": 2, "disagree": 0}, "on_each_pair's_order": {"agree": 1, "disagree": 0}, "mean_difference": 0.09, "mean_absolute_difference_as_percent_of_the_mean_size": 3.5, "mean_absolute_difference_in_changes_between_members_as_percent_of_their_mean_size": 13.3}, "RPBE against r²SCAN+rVV10": {"on_each_member's_sign": {"agree": 2, "disagree": 0}, "on_each_pair's_order": {"agree": 1, "disagree": 0}, "mean_difference": 1.16, "mean_absolute_difference_as_percent_of_the_mean_size": 44.3, "mean_absolute_difference_in_changes_between_members_as_percent_of_their_mean_size": 260.0}, "ωB97M-V on a cluster against r²SCAN+rVV10": {"on_each_member's_sign": {"agree": 2, "disagree": 0}, "on_each_pair's_order": {"agree": 1, "disagree": 0}, "mean_difference": 0.255, "mean_absolute_difference_as_percent_of_the_mean_size": 9.8, "mean_absolute_difference_in_changes_between_members_as_percent_of_their_mean_size": 46.7}}}, {"quantity": "the saddle's energy from the gas, in eV", "methods_and_checks": ["Plane-wave PAW DFT on slabs in VASP 6.6.1, with no zero-point terms. A learned potential proposed the structures, r²SCAN+rVV10 converged them, and any other method is a single point on those. Where 17 saddles from the same search were set against experiments, mostly for small molecules on silicon and metals, r²SCAN+rVV10's energy from the gas was off by 0.38 eV on average (70% of their mean size), and too low in 16. Against seven measured activation energies of eliminations from silanes, halodisilanes and germanes in the gas, r²SCAN+rVV10 with zero-point terms was off by 0.18 eV on average (8%), and missed our mark on the changes between like reactions (0.28 eV off, or about 100% of their mean size). On those molecules ωB97M-V (7%) and CCSD(T) (5%) met our marks. The highest step of one atom's removal didn't predict the measured activation energies of eight whole etches of Si and SiO₂, and missed our mark. Three of those, all by halogens or their atoms, had a stage for which no path to a stable product was found, and the other five were off by 0.8 eV on average (about 80%). These checks, and any counts of repeated searches, are from calculations in our DFT code, another code. The quickest 26 of 28 steps that were searched afresh in both codes had the same sort of outcome, though in one a search found only a part of the path. Their r²SCAN+rVV10 barriers and other energies differed by a mean 0.018 eV (under 2%), and by at most 0.05 eV but for two reaction energies (0.13 and 0.28 eV), whose searches probably found different products. The other 2 weren't compared. RPBE has no dispersion term, so can put a state that dispersion binds, as it does a large adsorbed molecule, far too high. The methods' agreement is therefore also counted without it. A value “on a cluster” is a hybrid's on the slab, corrected to the named method on a cluster that is cut from it, and so isn't independent of that hybrid's."], "members": [{"member": "0, (*O)₂SiF₂, bond to *O (a back bond)", "r²SCAN+rVV10": 2.08, "CCSD(T) on a cluster": 2.56, "HSE06-D3(BJ)": 2.41, "rev-vdW-DF2": 2.28, "RPBE": 3.49, "ωB97M-V on a cluster": 2.39}, {"member": "1, (*O)SiF₃, bond to *O (a back bond)", "note": "Its own record lists a doubt.", "r²SCAN+rVV10": 2.37, "HSE06-D3(BJ)": 2.83, "rev-vdW-DF2": 2.55, "RPBE": 4.03, "ωB97M-V on a cluster": 2.73}], "agreement": {"margin": 0.03, "all methods but CCSD(T) on a cluster and RPBE and ωB97M-V on a cluster": {"on_each_member's_sign": {"agree": 2, "disagree": 0}, "on_each_pair's_order": {"agree": 1, "disagree": 0}}, "all methods": {"on_each_member's_sign": {"agree": 2, "disagree": 0}, "on_each_pair's_order": {"agree": 1, "disagree": 0}}, "HSE06-D3(BJ) against r²SCAN+rVV10": {"on_each_member's_sign": {"agree": 2, "disagree": 0}, "on_each_pair's_order": {"agree": 1, "disagree": 0}, "mean_difference": 0.395, "mean_absolute_difference_as_percent_of_the_mean_size": 17.8, "mean_absolute_difference_in_changes_between_members_as_percent_of_their_mean_size": 44.8}, "rev-vdW-DF2 against r²SCAN+rVV10": {"on_each_member's_sign": {"agree": 2, "disagree": 0}, "on_each_pair's_order": {"agree": 1, "disagree": 0}, "mean_difference": 0.19, "mean_absolute_difference_as_percent_of_the_mean_size": 8.5, "mean_absolute_difference_in_changes_between_members_as_percent_of_their_mean_size": 6.9}, "RPBE against r²SCAN+rVV10": {"on_each_member's_sign": {"agree": 2, "disagree": 0}, "on_each_pair's_order": {"agree": 1, "disagree": 0}, "mean_difference": 1.54, "mean_absolute_difference_as_percent_of_the_mean_size": 69.0, "mean_absolute_difference_in_changes_between_members_as_percent_of_their_mean_size": 86.2}, "ωB97M-V on a cluster against r²SCAN+rVV10": {"on_each_member's_sign": {"agree": 2, "disagree": 0}, "on_each_pair's_order": {"agree": 1, "disagree": 0}, "mean_difference": 0.335, "mean_absolute_difference_as_percent_of_the_mean_size": 15.1, "mean_absolute_difference_in_changes_between_members_as_percent_of_their_mean_size": 17.2}}}, {"quantity": "the adsorption energy, in eV", "methods_and_checks": ["Plane-wave PAW DFT on slabs in VASP 6.6.1, with no zero-point terms. A learned potential proposed the structures, r²SCAN+rVV10 converged them, and any other method is a single point on those. Where 17 saddles from the same search were set against experiments, mostly for small molecules on silicon and metals, r²SCAN+rVV10's energy from the gas was off by 0.38 eV on average (70% of their mean size), and too low in 16. Against seven measured activation energies of eliminations from silanes, halodisilanes and germanes in the gas, r²SCAN+rVV10 with zero-point terms was off by 0.18 eV on average (8%), and missed our mark on the changes between like reactions (0.28 eV off, or about 100% of their mean size). On those molecules ωB97M-V (7%) and CCSD(T) (5%) met our marks. The highest step of one atom's removal didn't predict the measured activation energies of eight whole etches of Si and SiO₂, and missed our mark. Three of those, all by halogens or their atoms, had a stage for which no path to a stable product was found, and the other five were off by 0.8 eV on average (about 80%). These checks, and any counts of repeated searches, are from calculations in our DFT code, another code. The quickest 26 of 28 steps that were searched afresh in both codes had the same sort of outcome, though in one a search found only a part of the path. Their r²SCAN+rVV10 barriers and other energies differed by a mean 0.018 eV (under 2%), and by at most 0.05 eV but for two reaction energies (0.13 and 0.28 eV), whose searches probably found different products. The other 2 weren't compared. RPBE has no dispersion term, so can put a state that dispersion binds, as it does a large adsorbed molecule, far too high. The methods' agreement is therefore also counted without it. A value “on a cluster” is a hybrid's on the slab, corrected to the named method on a cluster that is cut from it, and so isn't independent of that hybrid's."], "members": [{"member": "0, (*O)₂SiF₂, bond to *O (a back bond)", "r²SCAN+rVV10": -0.45, "CCSD(T) on a cluster": -0.37, "HSE06-D3(BJ)": -0.37, "rev-vdW-DF2": -0.35, "RPBE": 0.03, "ωB97M-V on a cluster": -0.36}, {"member": "1, (*O)SiF₃, bond to *O (a back bond)", "note": "Its own record lists a doubt.", "r²SCAN+rVV10": -0.31, "HSE06-D3(BJ)": -0.21, "rev-vdW-DF2": -0.21, "RPBE": 0.21, "ωB97M-V on a cluster": -0.24}], "agreement": {"margin": 0.03, "all methods but CCSD(T) on a cluster and RPBE and ωB97M-V on a cluster": {"on_each_member's_sign": {"agree": 2, "disagree": 0}, "on_each_pair's_order": {"agree": 1, "disagree": 0}}, "all methods": {"on_each_member's_sign": {"agree": 0, "disagree": 1, "too_close_to_tell": 1}, "on_each_pair's_order": {"agree": 1, "disagree": 0}}, "HSE06-D3(BJ) against r²SCAN+rVV10": {"on_each_member's_sign": {"agree": 2, "disagree": 0}, "on_each_pair's_order": {"agree": 1, "disagree": 0}, "mean_difference": 0.09, "mean_absolute_difference_as_percent_of_the_mean_size": 23.7, "mean_absolute_difference_in_changes_between_members_as_percent_of_their_mean_size": 14.3}, "rev-vdW-DF2 against r²SCAN+rVV10": {"on_each_member's_sign": {"agree": 2, "disagree": 0}, "on_each_pair's_order": {"agree": 1, "disagree": 0}, "mean_difference": 0.1, "mean_absolute_difference_as_percent_of_the_mean_size": 26.3, "mean_absolute_difference_in_changes_between_members_as_percent_of_their_mean_size": 0.0}, "RPBE against r²SCAN+rVV10": {"on_each_member's_sign": {"agree": 0, "disagree": 1, "too_close_to_tell": 1}, "on_each_pair's_order": {"agree": 1, "disagree": 0}, "mean_difference": 0.5, "mean_absolute_difference_as_percent_of_the_mean_size": 131.6, "mean_absolute_difference_in_changes_between_members_as_percent_of_their_mean_size": 28.6}, "ωB97M-V on a cluster against r²SCAN+rVV10": {"on_each_member's_sign": {"agree": 2, "disagree": 0}, "on_each_pair's_order": {"agree": 1, "disagree": 0}, "mean_difference": 0.08, "mean_absolute_difference_as_percent_of_the_mean_size": 21.1, "mean_absolute_difference_in_changes_between_members_as_percent_of_their_mean_size": 14.3}}}, {"quantity": "the reaction energy, in eV", "methods_and_checks": ["Plane-wave PAW DFT on slabs in VASP 6.6.1, with no zero-point terms. A learned potential proposed the structures, r²SCAN+rVV10 converged them, and any other method is a single point on those. Where 17 saddles from the same search were set against experiments, mostly for small molecules on silicon and metals, r²SCAN+rVV10's energy from the gas was off by 0.38 eV on average (70% of their mean size), and too low in 16. Against seven measured activation energies of eliminations from silanes, halodisilanes and germanes in the gas, r²SCAN+rVV10 with zero-point terms was off by 0.18 eV on average (8%), and missed our mark on the changes between like reactions (0.28 eV off, or about 100% of their mean size). On those molecules ωB97M-V (7%) and CCSD(T) (5%) met our marks. The highest step of one atom's removal didn't predict the measured activation energies of eight whole etches of Si and SiO₂, and missed our mark. Three of those, all by halogens or their atoms, had a stage for which no path to a stable product was found, and the other five were off by 0.8 eV on average (about 80%). These checks, and any counts of repeated searches, are from calculations in our DFT code, another code. The quickest 26 of 28 steps that were searched afresh in both codes had the same sort of outcome, though in one a search found only a part of the path. Their r²SCAN+rVV10 barriers and other energies differed by a mean 0.018 eV (under 2%), and by at most 0.05 eV but for two reaction energies (0.13 and 0.28 eV), whose searches probably found different products. The other 2 weren't compared. RPBE has no dispersion term, so can put a state that dispersion binds, as it does a large adsorbed molecule, far too high. The methods' agreement is therefore also counted without it. A value “on a cluster” is a hybrid's on the slab, corrected to the named method on a cluster that is cut from it, and so isn't independent of that hybrid's."], "members": [{"member": "0, (*O)₂SiF₂, bond to *O (a back bond)", "note": "It's to the lowest product found, which is at another bond or site than the path. The path's own is +0.52 eV in r²SCAN+rVV10. The lowest product also has Si85–O136 formed, which its energy includes.", "r²SCAN+rVV10": 0.17, "HSE06-D3(BJ)": 0.52, "rev-vdW-DF2": 0.41, "RPBE": 1.46}, {"member": "1, (*O)SiF₃, bond to *O (a back bond)", "note": "Its own record lists a doubt.", "r²SCAN+rVV10": -0.3, "HSE06-D3(BJ)": -0.29, "rev-vdW-DF2": -0.37, "RPBE": -0.66, "ωB97M-V on a cluster": -0.27}], "agreement": {"margin": 0.03, "all methods but RPBE and ωB97M-V on a cluster": {"on_each_member's_sign": {"agree": 2, "disagree": 0}, "on_each_pair's_order": {"agree": 1, "disagree": 0}}, "all methods": {"on_each_member's_sign": {"agree": 2, "disagree": 0}, "on_each_pair's_order": {"agree": 1, "disagree": 0}}, "HSE06-D3(BJ) against r²SCAN+rVV10": {"on_each_member's_sign": {"agree": 2, "disagree": 0}, "on_each_pair's_order": {"agree": 1, "disagree": 0}, "mean_difference": 0.18, "mean_absolute_difference_as_percent_of_the_mean_size": 76.6, "mean_absolute_difference_in_changes_between_members_as_percent_of_their_mean_size": 72.3}, "rev-vdW-DF2 against r²SCAN+rVV10": {"on_each_member's_sign": {"agree": 2, "disagree": 0}, "on_each_pair's_order": {"agree": 1, "disagree": 0}, "mean_difference": 0.085, "mean_absolute_difference_as_percent_of_the_mean_size": 66.0, "mean_absolute_difference_in_changes_between_members_as_percent_of_their_mean_size": 66.0}, "RPBE against r²SCAN+rVV10": {"on_each_member's_sign": {"agree": 2, "disagree": 0}, "on_each_pair's_order": {"agree": 1, "disagree": 0}, "mean_difference": 0.465, "mean_absolute_difference_as_percent_of_the_mean_size": 351.1, "mean_absolute_difference_in_changes_between_members_as_percent_of_their_mean_size": 351.1}}}]}